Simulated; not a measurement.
{"formula": "LiSrBO3", "space_group": "P2_1/c", "property": "surface energy and band edges", "of": {"face": "(0 1 0)", "termination": "O, with Li at 0.68 Å beneath it as cut"}, "method": {"name": "r²SCAN on a slab, with HSE06 for the band edges that are marked so", "program": "dft", "known_error": "In our tests on ten faces, ionisation energies were on average 0.4 eV off in HSE06 and 0.8 in r²SCAN, and up to 1.1 and 1.7 too low (MgO), and seven faces' affinities 0.3 and 0.4 eV off on average, and up to 0.9 and 1.2; the surface energy is untested."}, "notes": ["The band edges are the crystal's own, and leave out the face's states in the gap.", "The cut isn't flat, but goes round some atoms.", "The cut breaks 14.3 Sr–O (2.51 to 2.71 Å) and 9.5 Li–O (2.00 to 2.12 Å) bonds per nm², for the two new faces together.", "The slab is bare and stoichiometric. A learned potential (PET-OMat) chose its cut and starting positions, from which r²SCAN relaxed it, with its middle held. A reconstruction may have been missed.", "The remaining notes are on the crystal's structure and ground state.", "The gap in r²SCAN is typically 20 to 30% too narrow, by our tests."], "caution": "Some of these results are doubtful; see the notes after them.", "values": {"surface_energy_J_per_m2": 0.92, "ionisation_energy_eV": 5.74, "electron_affinity_eV": 0.58, "ionisation_energy_hse06_eV": 6.56, "electron_affinity_hse06_eV": 0.33, "gap_at_face_eV": 3.83, "filled_surface_states_above_valence_top_eV": 0.61, "empty_surface_states_below_conduction_bottom_eV": 0.72, "tensile_surface_stress_averaged_over_directions_N_per_m": 1.5, "outer_atoms_move_out_from_slab_middle_A": {"O": -0.14}}, "structure": {"cell": {"a": 6.478, "b": 6.699, "c": 7.682, "beta": 122.64}, "sites": [["Li", "4e", 0.0915, 0.0918, 0.1937], ["Sr", "4e", 0.3347, 0.6238, 0.135], ["B", "4e", 0.2359, 0.135, 0.9256], ["O", "4e", 0.0582, 0.1123, 0.7168], ["O", "4e", 0.2574, 0.5098, 0.5621], ["O", "4e", 0.3851, 0.1997, 0.4924]], "relaxed_in": "r²SCAN", "starting_structure": "a measured one from the Crystallography Open Database", "slab": {"atoms": 72, "thickness_A": 20.1, "surface_cell": {"a": 6.48, "b": 6.88, "gamma": 109.8}}}, "ground_state": {"method": "r²SCAN", "program": "dft", "energy_above_hull_meV_per_atom": 0, "magnetic_order": "none"}, "notes_on_the_results": {"notes": ["The lowest of the face's empty states lies only 1.30 eV under the vacuum level, and so may reach well outside the face.", "The surface stress isn't converged with thickness: a thinner slab gives 1.7 N/m."]}, "run_times": {"this_property": ["The learned potential PET-OMat, first guess at the structure, which DFT may not use (24 atoms): 19 s on 4 vCPUs (AMD EPYC).", "The learned potential PET-OMat, screening and relaxations of candidate slabs, 3 runs (at most 128 atoms): from 2.5 min (1 face) to 17 min (15 faces) on 16 vCPUs (AMD EPYC), summing to 22 min.", "r²SCAN relaxation in a fixed cell, 6 runs (9 k-points, cell with vacuum): from 24 s to 55 s (both of those: 72 atoms, 5 steps) on 16 vCPUs (Intel Xeon), summing to 3.9 min.", "r²SCAN single point, 6 runs (cell with vacuum): from 17 s (48 atoms, 9 k-points) to 36 s (72 atoms, 9 k-points) on 16 vCPUs (Intel Xeon), summing to 2.4 min.", "r²SCAN single point, 6 runs: from 14 s (24 atoms, 36 k-points) to 34 s (48 atoms, 4 k-points, cell with vacuum) on 4 vCPUs (Intel Xeon), summing to 2.4 min.", "r²SCAN single point with band energies, 3 runs (72 atoms, cell with vacuum): from 45 s (9 k-points, bands at 16 k-points) to 69 s (9 k-points, bands at 20 k-points) on 16 vCPUs (Intel Xeon), summing to 2.9 min.", "r²SCAN single point with band energies, 2 runs (24 atoms, bands at 1 k-point): 11 s (3×3×3 k-mesh) and 12 s (24 k-points) on 4 vCPUs (Intel Xeon).", "HSE06 single point with band energies (24 atoms, 3×3×3 k-mesh, bands at 2 k-points): 20 s on 16 vCPUs (Intel Xeon).", "HSE06 single point, 3 runs (48 atoms, 4 k-points, cell with vacuum): 30 to 51 s each on 16 vCPUs, summing to 2.1 min.", "Together these used 9.2 vCPU-hours.", "These runs were for 3 cuts of its faces together."]}}